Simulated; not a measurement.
{"formula": "RhPt3Ge4", "space_group": "Pm", "property": "optical response and colour of a metal", "method": {"name": "r²SCAN", "program": "dft", "known_error": "In our tests on 21 metals, its reflectance near 633 nm missed the measured one by 4 percentage points in the median, but by 19 to 28 in copper, TiN and AuAl₂, and in an earlier test by 38 in VN."}, "notes": ["The spectrum is that of independent particles, without local fields or spin–orbit coupling. The free electrons' damping isn't calculated, but taken as 0.1 eV. The transitions between bands are smeared by 0.1 eV, and their lifetimes, which would smooth peaks and dips, are left out.", "A reflectance is a flat surface's at normal incidence, and the colour is that of its mirror reflection in daylight. They and ε are means over polarisations. The film is free-standing and has that mean ε, and the sunlight is AM1.5G. The sphere is far smaller than the wavelength, and a value for a range is a mean over photon energy.", "The lowest plasmon is taken as the first energy at which ε₁ rises through zero with an ε₂ under 2, or under 5 if that zero is sharp. The strongest peak of energy loss can lie far higher. Over 8 eV ε₁ often grazes zero, so the plasmon can be many eV wide, and another zero could have counted. Its energy hasn't been tested against measurement."], "values": {"unscreened_plasma_energy_of_free_electrons_eV": 3.94, "least_unscreened_plasma_energy_over_polarisations_eV": 3.52, "polarisation_of_plasmon_and_onset": "in the direction in which the crystal conducts best", "lowest_plasmon_eV": 19.13, "interband_onset_eV": null, "reflectance_percent": {"450 nm": 53, "550 nm": 50, "633 nm": 48, "650 nm": 48}, "permittivity_at_633_nm": {"ε1": 10, "ε2": 19}, "interband_ε2": {"0.5 eV": 22, "0.75 eV": 16, "1 eV": 17, "1.25 eV": 16, "1.5 eV": 19, "2 eV": 18, "3 eV": 17, "5 eV": 12}, "colour_CIELAB": {"L*": 76, "a*": -1, "b*": -3, "C*": 3}, "sunlight_absorbed_by_an_opaque_piece_percent": 49, "daylight_through_a_10_nm_film_percent": 21, "width_of_hyperbolic_range_eV": 0.0, "absorption_of_a_small_sphere_in_water_um2_per_um3": {"400 to 700 nm": 11, "700 to 1350 nm": 4.6}, "mean_interband_ε2_from_800_to_2500_nm": 17}, "structure": {"cell": {"a": 5.67, "b": 3.66, "c": 6.173, "beta": 90.2}, "sites": [["Rh", "1a", 0, 0, 0], ["Pt", "1a", 0.4981, 0, 0.1102], ["Pt", "1b", 0.4937, 0.5, 0.4991], ["Pt", "1b", 0.9955, 0.5, 0.614], ["Ge", "1a", 0.3083, 0, 0.7241], ["Ge", "1a", 0.8173, 0, 0.385], ["Ge", "1b", 0.1801, 0.5, 0.2152], ["Ge", "1b", 0.6932, 0.5, 0.8963]], "relaxed_in": "r²SCAN", "starting_structure": "a calculated one from the Open Quantum Materials Database"}, "ground_state": {"method": "r²SCAN", "program": "dft", "energy_above_hull_meV_per_atom": 0, "magnetic_order": "none"}, "notes_on_the_results": {"notes": ["The free electrons' plasma energy is 3.94 eV (4.6 along b, 3.6 at 19° from c and 3.5 at 19° from a). The plasmon is given for light polarised in the direction in which the crystal conducts best. That polarisation's ε₁ first rises through zero at 1.07 eV, but with an ε₂ of 25 that is too damped to count as a plasmon. The lowest zero that is sharp, or has little loss, is the plasmon at 19.13 eV.", "Up to 8 eV, the mean ε₂ of the transitions between bands has a local peak of 23 at 2.5 eV. For light polarised in the direction in which the crystal conducts best, the ε₂ of the transitions between bands is already over 1 at 0.3 eV, the lowest energy that is looked at, so no onset is given. A clear window, in which it stays under 1 just above the plasmon, is looked for only where the plasmon lies under 5 eV.", "At 633 nm, depending on the polarisation, the reflectance runs from 45 to 51%, a contrast of 6 points.", "The absorption of a small sphere of it in water has no strong, clear peak between 0.5 and 5 eV, but rises to 43 μm² per μm³ by 5 eV. The sphere's plasmon needs ε₁ near −3.5 and a small ε₂.", "From 2.47 eV to 4.03 eV, ε₁ is negative for one polarisation and positive for another, and that is the widest of several such stretches. But to count as hyperbolic it has to be larger in size than ε₂ in both, and no such range is 0.05 eV wide. Within that stretch it comes nearest at 3.00 eV, where ε is −2.5 + 15i along b and 6.9 + 20i along a."]}, "run_times": {"this_property": ["r²SCAN single point with independent-particle optics (8 atoms, 448 k-points, 112-point k-mesh for the optics, 124 bands, k·p interpolation between the k-points): 92 s on 4 vCPUs (AMD EPYC)."]}}